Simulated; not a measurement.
{"series": "2 H, at the vacancy that O74 leaves in a stack of amorphous Al₂O₃ on amorphous InGa₃Zn₂O₈, and in stacks made from the same glass, by the channel's share of In among In and Ga", "what_changes": "the channel's share of In among In and Ga, and with it the glass's own bonds and built-in field, as it rearranged when its cations were replaced. So a change between members is partly an accident of this small cell, and needn't have the sign of the mean over a film", "about": "These values are gathered from the members' own records, and the series may have further members that aren't given here. A pair of members is compared in the methods that have both. The methods disagree on it if two put it in opposite orders, each by more than any stated margin, and it's otherwise too close to tell if one is within that margin. Signs are counted likewise. A percentage is null where the mean size is within the margin. Agreement between methods doesn't show that they're right.", "quantities": [{"quantity": "the binding energy against the free atoms or radicals, in eV, with the Fermi level at mid-gap in the material that each member names", "methods_and_checks": [{"for": ["25%: a vacancy of O, with amorphous InGa₃Zn₂O₈", "75%: a vacancy of O, with amorphous In₃GaZn₂O₈"], "about": "Plane-wave PAW DFT, with waves that fade out about a cutoff of 510 eV and end at 561, the one k-point (¼, ¼, ¼) and 0.01 eV of Gaussian smearing. The meta-GGA r²SCAN and the screened hybrid HSE06 each relaxed all the atoms, at a fixed lattice. The learned potential PET-MAD proposed the forms. Each defect is in its lowest held charge, and a group such as OH is whole unless a note says otherwise. A layer's band edges are calculated apart, in the same functional on a k-mesh, and lined up by the potential at its inner atoms. They are the bulk material's, and lack a thin layer's confinement, though a monolayer's are those of the lone sheet. A crystal's have r²SCAN's shift from spin–orbit coupling, which nothing else has, and a glass's lie in the tails of its bands. Against 10 measured activation energies of H₂'s reaction with dangling bonds and of the H's loss, with zero-point terms, HSE06 was 0.35 eV off on average (16% of their size). That missed our marks, but beat predicting no change between like cases. The others' mean misses were: HISS 0.36 eV (17%), r²SCAN 0.39 eV (18%). At the Si and Ge of a channel, its barriers counted from H₂ in the gas were on average 0.33 eV too low (21%), and its energies to free an H atom 0.48 eV too high (18%). Some of the measured barriers count from H₂ dissolved in the oxide, which could move that first error by 0.1 eV (6%) either way. Those are all in Si, SiGe, SiC or SiO₂, and no other material's, passivant's or step's energy was checked. r²SCAN's anharmonic X–H stretches were on average 2.6% from 12 measured ones, some of them on free surfaces. That failed our check, as it did no better between like cases than predicting no change. Against 10 measured levels of dangling bonds at Si and SiC under SiO₂, HSE06 was 0.58 eV off on average (28% of the gap). That failed our check, as it did no better between like cases than predicting no change. On Si its +1/0 levels were on average 0.31 eV too low (28%), and its 0/−1 levels 0.13 eV too high (12%). On SiC those of a C adatom over a second-layer C, which may not be the measured centre, were 2.01 eV too high (62%). Against 46 measured levels of main-group defects in bulk crystals, placed in the middle of such stacks' channels, HSE06 gave a value for 43, and was 0.13 eV off on average (7% of the gap). That missed our marks, but beat predicting no change between like cases. Against 24 measured levels of transition metals placed likewise, HSE06 was 0.18 eV off on average (13% of the gap). That passed our check. Against 9 measured levels in insulators, which are less surely assigned, HSE06 gave a value for 7, and was 0.54 eV off on average (8% of the insulator's calculated gap), mostly too low. That missed our marks, but beat predicting no change between like cases. Against 36 measured valence offsets at insulators, HSE06 was 0.73 eV off on average (36% of their size), mostly too low. That missed our marks, but beat predicting no change between like cases. HSE06's isotropic hyperfine couplings were a median of 22% from 9 measured ones. That missed our marks, but beat predicting no change between like cases."}, {"for": ["50%: a vacancy of O, with amorphous InGaZnO₄"], "about": "Plane-wave PAW DFT, with waves that fade out about a cutoff of 510 eV and end at 561, the one k-point (¼, ¼, ¼) and 0.01 eV of Gaussian smearing. The meta-GGA r²SCAN and the screened hybrid HSE06 each relaxed all the atoms, at a fixed lattice. The learned potential PET-MAD proposed the forms. Each defect is in its lowest held charge, and a group such as OH is whole unless a note says otherwise. A layer's band edges are calculated apart, in the same functional on a k-mesh, and lined up by the potential at its inner atoms. They are the bulk material's, and lack a thin layer's confinement, though a monolayer's are those of the lone sheet. A crystal's have r²SCAN's shift from spin–orbit coupling, which nothing else has, and a glass's lie in the tails of its bands. Against 10 measured activation energies of H₂'s reaction with dangling bonds and of the H's loss, with zero-point terms, HSE06 was 0.35 eV off on average (16% of their size). That missed our marks, but beat predicting no change between like cases. The others' mean misses were: HISS 0.36 eV (17%), r²SCAN 0.39 eV (18%). At the Si and Ge of a channel, its barriers counted from H₂ in the gas were on average 0.33 eV too low (21%), and its energies to free an H atom 0.48 eV too high (18%). Some of the measured barriers count from H₂ dissolved in the oxide, which could move that first error by 0.1 eV (6%) either way. Those are all in Si, SiGe, SiC or SiO₂, and no other material's, passivant's or step's energy was checked. r²SCAN's anharmonic X–H stretches were on average 2.6% from 12 measured ones, some of them on free surfaces. That failed our check, as it did no better between like cases than predicting no change. Against 10 measured levels of dangling bonds at Si and SiC under SiO₂, HSE06 was 0.58 eV off on average (28% of the gap). That failed our check, as it did no better between like cases than predicting no change. On Si its +1/0 levels were on average 0.31 eV too low (28%), and its 0/−1 levels 0.13 eV too high (12%). On SiC those of a C adatom over a second-layer C, which may not be the measured centre, were 2.01 eV too high (62%). Against 46 measured levels of main-group defects in bulk crystals, placed in the middle of such stacks' channels, HSE06 gave a value for 43, and was 0.13 eV off on average (7% of the gap). That missed our marks, but beat predicting no change between like cases. Against 24 measured levels of transition metals placed likewise, HSE06 was 0.18 eV off on average (13% of the gap). That passed our check. Against 9 measured levels in insulators, which are less surely assigned, HSE06 gave a value for 7, and was 0.54 eV off on average (8% of the insulator's calculated gap), mostly too low. That missed our marks, but beat predicting no change between like cases. Against 36 measured valence offsets at insulators, HSE06 was 0.73 eV off on average (36% of their size), mostly too low. That missed our marks, but beat predicting no change between like cases. HSE06's isotropic hyperfine couplings were a median of 22% from 9 measured ones. That missed our marks, but beat predicting no change between like cases. For amorphous Al₂O₃ on amorphous InGaZnO₄, the HSE06 barrier for holes from amorphous InGaZnO₄ into amorphous Al₂O₃, as a mean over its interfaces, is 1.21 eV (127%) under one laboratory's measurement, and has the opposite sign, so which side's band edge is the higher is probably wrong here."}], "members": [{"member": "25%: a vacancy of O, with amorphous InGa₃Zn₂O₈", "note": "At mid-gap HSE06 has the charge +2 when bare, and +4 with the passivant. In HSE06's charge +4 the passivant has left the vacancy's neighbours, and bonds only to O83 and O259. That charge's energies and levels are those of the open vacancy with the passivant beside it. In HSE06's charge +3 the passivant has left the vacancy's neighbours, and bonds only to O83 and O259. That charge's energies and levels are those of the open vacancy with the passivant beside it. Bare: In charge +2 and +1 the atoms ended in different forms in HSE06 and r²SCAN, so part of their difference is one of structure. Bare: In HSE06's charge +2 the stack has rebonded well beyond the defect, and an atom over 5 Å away has moved by over 1 Å. Its energy and levels include that rearrangement. With the passivant: In HSE06 these atoms have left their sites in the clean stack, by up to 1.6 Å: in charge +4 and +3, Zn60; in charge +2, In40. The energies and levels of such a charge include that rearrangement. With the passivant: In HSE06's charge +4 the stack has rebonded well beyond the defect, and an atom over 5 Å away has moved by over 1 Å. Its energy and levels include that rearrangement.", "r²SCAN": 6.29}, {"member": "50%: a vacancy of O, with amorphous InGaZnO₄", "note": "At mid-gap HSE06 has the charge +2 when bare, and +4 with the passivant. In HSE06's charge +4 the passivant has left the vacancy's neighbours, and bonds only to O268 and O83. The stack's own O268 lies within 1.2 Å of the vacant site, so that charge's energies and levels aren't those of an open vacancy. Bare: In r²SCAN charge +2 lies 0.78 eV lower, by its relaxation alone, once the defect has moved to a site nearby, which isn't counted here. With the passivant: In HSE06 these atoms have left their sites in the clean stack, by up to 2.3 Å: in charge +4, O268. The energies and levels of such a charge include that rearrangement."}, {"member": "75%: a vacancy of O, with amorphous In₃GaZn₂O₈", "note": "At mid-gap HSE06 has the charge +2 when bare, and +4 with the passivant. In HSE06's charge +4 the passivant has left the vacancy's neighbours, and bonds only to O138 and O268. That charge's energies and levels are those of the open vacancy with the passivant beside it. In HSE06's charge +3 the passivant has left the vacancy's neighbours, and bonds only to O138 and O268. That charge's energies and levels are those of the open vacancy with the passivant beside it. In HSE06's charge +2 the passivant has left the vacancy's neighbours, and bonds only to O138 and O268. That charge's energies and levels are those of the open vacancy with the passivant beside it. Bare: In HSE06's charge +2 every held start rebonded, so that the defect left the site at which it was made, or spread into the glass. A level to a charge that stayed includes that rearrangement, which needn't be undone when the carrier returns. With the passivant: In HSE06 these atoms have left their sites in the clean stack, by up to 2.0 Å: in charge +4, +3 and +2, In3. The energies and levels of such a charge include that rearrangement.", "HSE06": 6.73, "HISS": 6.63, "r²SCAN": 6.43}]}, {"quantity": "the energy that passivation takes up, in eV, with atoms exchanged with their elements and the Fermi level at mid-gap in the material that each member names", "methods_and_checks": [{"for": ["25%: a vacancy of O, with amorphous InGa₃Zn₂O₈", "75%: a vacancy of O, with amorphous In₃GaZn₂O₈"], "about": "Plane-wave PAW DFT, with waves that fade out about a cutoff of 510 eV and end at 561, the one k-point (¼, ¼, ¼) and 0.01 eV of Gaussian smearing. The meta-GGA r²SCAN and the screened hybrid HSE06 each relaxed all the atoms, at a fixed lattice. The learned potential PET-MAD proposed the forms. Each defect is in its lowest held charge, and a group such as OH is whole unless a note says otherwise. A layer's band edges are calculated apart, in the same functional on a k-mesh, and lined up by the potential at its inner atoms. They are the bulk material's, and lack a thin layer's confinement, though a monolayer's are those of the lone sheet. A crystal's have r²SCAN's shift from spin–orbit coupling, which nothing else has, and a glass's lie in the tails of its bands. Against 10 measured activation energies of H₂'s reaction with dangling bonds and of the H's loss, with zero-point terms, HSE06 was 0.35 eV off on average (16% of their size). That missed our marks, but beat predicting no change between like cases. The others' mean misses were: HISS 0.36 eV (17%), r²SCAN 0.39 eV (18%). At the Si and Ge of a channel, its barriers counted from H₂ in the gas were on average 0.33 eV too low (21%), and its energies to free an H atom 0.48 eV too high (18%). Some of the measured barriers count from H₂ dissolved in the oxide, which could move that first error by 0.1 eV (6%) either way. Those are all in Si, SiGe, SiC or SiO₂, and no other material's, passivant's or step's energy was checked. r²SCAN's anharmonic X–H stretches were on average 2.6% from 12 measured ones, some of them on free surfaces. That failed our check, as it did no better between like cases than predicting no change. Against 10 measured levels of dangling bonds at Si and SiC under SiO₂, HSE06 was 0.58 eV off on average (28% of the gap). That failed our check, as it did no better between like cases than predicting no change. On Si its +1/0 levels were on average 0.31 eV too low (28%), and its 0/−1 levels 0.13 eV too high (12%). On SiC those of a C adatom over a second-layer C, which may not be the measured centre, were 2.01 eV too high (62%). Against 46 measured levels of main-group defects in bulk crystals, placed in the middle of such stacks' channels, HSE06 gave a value for 43, and was 0.13 eV off on average (7% of the gap). That missed our marks, but beat predicting no change between like cases. Against 24 measured levels of transition metals placed likewise, HSE06 was 0.18 eV off on average (13% of the gap). That passed our check. Against 9 measured levels in insulators, which are less surely assigned, HSE06 gave a value for 7, and was 0.54 eV off on average (8% of the insulator's calculated gap), mostly too low. That missed our marks, but beat predicting no change between like cases. Against 36 measured valence offsets at insulators, HSE06 was 0.73 eV off on average (36% of their size), mostly too low. That missed our marks, but beat predicting no change between like cases. HSE06's isotropic hyperfine couplings were a median of 22% from 9 measured ones. That missed our marks, but beat predicting no change between like cases."}, {"for": ["50%: a vacancy of O, with amorphous InGaZnO₄"], "about": "Plane-wave PAW DFT, with waves that fade out about a cutoff of 510 eV and end at 561, the one k-point (¼, ¼, ¼) and 0.01 eV of Gaussian smearing. The meta-GGA r²SCAN and the screened hybrid HSE06 each relaxed all the atoms, at a fixed lattice. The learned potential PET-MAD proposed the forms. Each defect is in its lowest held charge, and a group such as OH is whole unless a note says otherwise. A layer's band edges are calculated apart, in the same functional on a k-mesh, and lined up by the potential at its inner atoms. They are the bulk material's, and lack a thin layer's confinement, though a monolayer's are those of the lone sheet. A crystal's have r²SCAN's shift from spin–orbit coupling, which nothing else has, and a glass's lie in the tails of its bands. Against 10 measured activation energies of H₂'s reaction with dangling bonds and of the H's loss, with zero-point terms, HSE06 was 0.35 eV off on average (16% of their size). That missed our marks, but beat predicting no change between like cases. The others' mean misses were: HISS 0.36 eV (17%), r²SCAN 0.39 eV (18%). At the Si and Ge of a channel, its barriers counted from H₂ in the gas were on average 0.33 eV too low (21%), and its energies to free an H atom 0.48 eV too high (18%). Some of the measured barriers count from H₂ dissolved in the oxide, which could move that first error by 0.1 eV (6%) either way. Those are all in Si, SiGe, SiC or SiO₂, and no other material's, passivant's or step's energy was checked. r²SCAN's anharmonic X–H stretches were on average 2.6% from 12 measured ones, some of them on free surfaces. That failed our check, as it did no better between like cases than predicting no change. Against 10 measured levels of dangling bonds at Si and SiC under SiO₂, HSE06 was 0.58 eV off on average (28% of the gap). That failed our check, as it did no better between like cases than predicting no change. On Si its +1/0 levels were on average 0.31 eV too low (28%), and its 0/−1 levels 0.13 eV too high (12%). On SiC those of a C adatom over a second-layer C, which may not be the measured centre, were 2.01 eV too high (62%). Against 46 measured levels of main-group defects in bulk crystals, placed in the middle of such stacks' channels, HSE06 gave a value for 43, and was 0.13 eV off on average (7% of the gap). That missed our marks, but beat predicting no change between like cases. Against 24 measured levels of transition metals placed likewise, HSE06 was 0.18 eV off on average (13% of the gap). That passed our check. Against 9 measured levels in insulators, which are less surely assigned, HSE06 gave a value for 7, and was 0.54 eV off on average (8% of the insulator's calculated gap), mostly too low. That missed our marks, but beat predicting no change between like cases. Against 36 measured valence offsets at insulators, HSE06 was 0.73 eV off on average (36% of their size), mostly too low. That missed our marks, but beat predicting no change between like cases. HSE06's isotropic hyperfine couplings were a median of 22% from 9 measured ones. That missed our marks, but beat predicting no change between like cases. For amorphous Al₂O₃ on amorphous InGaZnO₄, the HSE06 barrier for holes from amorphous InGaZnO₄ into amorphous Al₂O₃, as a mean over its interfaces, is 1.21 eV (127%) under one laboratory's measurement, and has the opposite sign, so which side's band edge is the higher is probably wrong here."}], "members": [{"member": "25%: a vacancy of O, with amorphous InGa₃Zn₂O₈", "note": "At mid-gap HSE06 has the charge +2 when bare, and +4 with the passivant. In HSE06's charge +4 the passivant has left the vacancy's neighbours, and bonds only to O83 and O259. That charge's energies and levels are those of the open vacancy with the passivant beside it. In HSE06's charge +3 the passivant has left the vacancy's neighbours, and bonds only to O83 and O259. That charge's energies and levels are those of the open vacancy with the passivant beside it. Bare: In charge +2 and +1 the atoms ended in different forms in HSE06 and r²SCAN, so part of their difference is one of structure. Bare: In HSE06's charge +2 the stack has rebonded well beyond the defect, and an atom over 5 Å away has moved by over 1 Å. Its energy and levels include that rearrangement. With the passivant: In HSE06 these atoms have left their sites in the clean stack, by up to 1.6 Å: in charge +4 and +3, Zn60; in charge +2, In40. The energies and levels of such a charge include that rearrangement. With the passivant: In HSE06's charge +4 the stack has rebonded well beyond the defect, and an atom over 5 Å away has moved by over 1 Å. Its energy and levels include that rearrangement.", "r²SCAN": -1.62}, {"member": "50%: a vacancy of O, with amorphous InGaZnO₄", "note": "At mid-gap HSE06 has the charge +2 when bare, and +4 with the passivant. In HSE06's charge +4 the passivant has left the vacancy's neighbours, and bonds only to O268 and O83. The stack's own O268 lies within 1.2 Å of the vacant site, so that charge's energies and levels aren't those of an open vacancy. Bare: In r²SCAN charge +2 lies 0.78 eV lower, by its relaxation alone, once the defect has moved to a site nearby, which isn't counted here. With the passivant: In HSE06 these atoms have left their sites in the clean stack, by up to 2.3 Å: in charge +4, O268. The energies and levels of such a charge include that rearrangement."}, {"member": "75%: a vacancy of O, with amorphous In₃GaZn₂O₈", "note": "At mid-gap HSE06 has the charge +2 when bare, and +4 with the passivant. In HSE06's charge +4 the passivant has left the vacancy's neighbours, and bonds only to O138 and O268. That charge's energies and levels are those of the open vacancy with the passivant beside it. In HSE06's charge +3 the passivant has left the vacancy's neighbours, and bonds only to O138 and O268. That charge's energies and levels are those of the open vacancy with the passivant beside it. In HSE06's charge +2 the passivant has left the vacancy's neighbours, and bonds only to O138 and O268. That charge's energies and levels are those of the open vacancy with the passivant beside it. Bare: In HSE06's charge +2 every held start rebonded, so that the defect left the site at which it was made, or spread into the glass. A level to a charge that stayed includes that rearrangement, which needn't be undone when the carrier returns. With the passivant: In HSE06 these atoms have left their sites in the clean stack, by up to 2.0 Å: in charge +4, +3 and +2, In3. The energies and levels of such a charge include that rearrangement.", "HSE06": -2.2, "HISS": -2.1, "r²SCAN": -1.76}]}, {"quantity": "the level +4/+3 with the passivant, in eV over the valence edge of the material that each member names", "methods_and_checks": ["Plane-wave PAW DFT, with waves that fade out about a cutoff of 510 eV and end at 561, the one k-point (¼, ¼, ¼) and 0.01 eV of Gaussian smearing. The meta-GGA r²SCAN and the screened hybrid HSE06 each relaxed all the atoms, at a fixed lattice. The learned potential PET-MAD proposed the forms. Each defect is in its lowest held charge, and a group such as OH is whole unless a note says otherwise. A layer's band edges are calculated apart, in the same functional on a k-mesh, and lined up by the potential at its inner atoms. They are the bulk material's, and lack a thin layer's confinement, though a monolayer's are those of the lone sheet. A crystal's have r²SCAN's shift from spin–orbit coupling, which nothing else has, and a glass's lie in the tails of its bands. Against 10 measured activation energies of H₂'s reaction with dangling bonds and of the H's loss, with zero-point terms, HSE06 was 0.35 eV off on average (16% of their size). That missed our marks, but beat predicting no change between like cases. The others' mean misses were: HISS 0.36 eV (17%), r²SCAN 0.39 eV (18%). At the Si and Ge of a channel, its barriers counted from H₂ in the gas were on average 0.33 eV too low (21%), and its energies to free an H atom 0.48 eV too high (18%). Some of the measured barriers count from H₂ dissolved in the oxide, which could move that first error by 0.1 eV (6%) either way. Those are all in Si, SiGe, SiC or SiO₂, and no other material's, passivant's or step's energy was checked. r²SCAN's anharmonic X–H stretches were on average 2.6% from 12 measured ones, some of them on free surfaces. That failed our check, as it did no better between like cases than predicting no change. Against 10 measured levels of dangling bonds at Si and SiC under SiO₂, HSE06 was 0.58 eV off on average (28% of the gap). That failed our check, as it did no better between like cases than predicting no change. On Si its +1/0 levels were on average 0.31 eV too low (28%), and its 0/−1 levels 0.13 eV too high (12%). On SiC those of a C adatom over a second-layer C, which may not be the measured centre, were 2.01 eV too high (62%). Against 46 measured levels of main-group defects in bulk crystals, placed in the middle of such stacks' channels, HSE06 gave a value for 43, and was 0.13 eV off on average (7% of the gap). That missed our marks, but beat predicting no change between like cases. Against 24 measured levels of transition metals placed likewise, HSE06 was 0.18 eV off on average (13% of the gap). That passed our check. Against 9 measured levels in insulators, which are less surely assigned, HSE06 gave a value for 7, and was 0.54 eV off on average (8% of the insulator's calculated gap), mostly too low. That missed our marks, but beat predicting no change between like cases. Against 36 measured valence offsets at insulators, HSE06 was 0.73 eV off on average (36% of their size), mostly too low. That missed our marks, but beat predicting no change between like cases. HSE06's isotropic hyperfine couplings were a median of 22% from 9 measured ones. That missed our marks, but beat predicting no change between like cases."], "members": [{"member": "25%: a vacancy of O, with amorphous InGa₃Zn₂O₈", "note": "In HSE06 these two charges are never the lowest together. In HSE06's charge +4 the passivant has left the vacancy's neighbours, and bonds only to O83 and O259. That charge's energies and levels are those of the open vacancy with the passivant beside it. In HSE06's charge +3 the passivant has left the vacancy's neighbours, and bonds only to O83 and O259. That charge's energies and levels are those of the open vacancy with the passivant beside it. Bare: In charge +2 and +1 the atoms ended in different forms in HSE06 and r²SCAN, so part of their difference is one of structure. Bare: In HSE06's charge +2 the stack has rebonded well beyond the defect, and an atom over 5 Å away has moved by over 1 Å. Its energy and levels include that rearrangement. With the passivant: In HSE06 these atoms have left their sites in the clean stack, by up to 1.6 Å: in charge +4 and +3, Zn60; in charge +2, In40. The energies and levels of such a charge include that rearrangement. With the passivant: In HSE06's charge +4 the stack has rebonded well beyond the defect, and an atom over 5 Å away has moved by over 1 Å. Its energy and levels include that rearrangement."}, {"member": "75%: a vacancy of O, with amorphous In₃GaZn₂O₈", "note": "In HSE06's charge +4 the passivant has left the vacancy's neighbours, and bonds only to O138 and O268. That charge's energies and levels are those of the open vacancy with the passivant beside it. In HSE06's charge +3 the passivant has left the vacancy's neighbours, and bonds only to O138 and O268. That charge's energies and levels are those of the open vacancy with the passivant beside it. In HSE06's charge +2 the passivant has left the vacancy's neighbours, and bonds only to O138 and O268. That charge's energies and levels are those of the open vacancy with the passivant beside it. Bare: In HSE06's charge +2 every held start rebonded, so that the defect left the site at which it was made, or spread into the glass. A level to a charge that stayed includes that rearrangement, which needn't be undone when the carrier returns. With the passivant: In HSE06 these atoms have left their sites in the clean stack, by up to 2.0 Å: in charge +4, +3 and +2, In3. The energies and levels of such a charge include that rearrangement.", "HSE06": 1.3, "HISS": 1.72, "TASK": 0.26, "r²SCAN": 0.36}]}, {"quantity": "the level +4/+2 with the passivant, in eV over the valence edge of the material that each member names", "methods_and_checks": [{"for": ["25%: a vacancy of O, with amorphous InGa₃Zn₂O₈"], "about": "Plane-wave PAW DFT, with waves that fade out about a cutoff of 510 eV and end at 561, the one k-point (¼, ¼, ¼) and 0.01 eV of Gaussian smearing. The meta-GGA r²SCAN and the screened hybrid HSE06 each relaxed all the atoms, at a fixed lattice. The learned potential PET-MAD proposed the forms. Each defect is in its lowest held charge, and a group such as OH is whole unless a note says otherwise. A layer's band edges are calculated apart, in the same functional on a k-mesh, and lined up by the potential at its inner atoms. They are the bulk material's, and lack a thin layer's confinement, though a monolayer's are those of the lone sheet. A crystal's have r²SCAN's shift from spin–orbit coupling, which nothing else has, and a glass's lie in the tails of its bands. Against 10 measured activation energies of H₂'s reaction with dangling bonds and of the H's loss, with zero-point terms, HSE06 was 0.35 eV off on average (16% of their size). That missed our marks, but beat predicting no change between like cases. The others' mean misses were: HISS 0.36 eV (17%), r²SCAN 0.39 eV (18%). At the Si and Ge of a channel, its barriers counted from H₂ in the gas were on average 0.33 eV too low (21%), and its energies to free an H atom 0.48 eV too high (18%). Some of the measured barriers count from H₂ dissolved in the oxide, which could move that first error by 0.1 eV (6%) either way. Those are all in Si, SiGe, SiC or SiO₂, and no other material's, passivant's or step's energy was checked. r²SCAN's anharmonic X–H stretches were on average 2.6% from 12 measured ones, some of them on free surfaces. That failed our check, as it did no better between like cases than predicting no change. Against 10 measured levels of dangling bonds at Si and SiC under SiO₂, HSE06 was 0.58 eV off on average (28% of the gap). That failed our check, as it did no better between like cases than predicting no change. On Si its +1/0 levels were on average 0.31 eV too low (28%), and its 0/−1 levels 0.13 eV too high (12%). On SiC those of a C adatom over a second-layer C, which may not be the measured centre, were 2.01 eV too high (62%). Against 46 measured levels of main-group defects in bulk crystals, placed in the middle of such stacks' channels, HSE06 gave a value for 43, and was 0.13 eV off on average (7% of the gap). That missed our marks, but beat predicting no change between like cases. Against 24 measured levels of transition metals placed likewise, HSE06 was 0.18 eV off on average (13% of the gap). That passed our check. Against 9 measured levels in insulators, which are less surely assigned, HSE06 gave a value for 7, and was 0.54 eV off on average (8% of the insulator's calculated gap), mostly too low. That missed our marks, but beat predicting no change between like cases. Against 36 measured valence offsets at insulators, HSE06 was 0.73 eV off on average (36% of their size), mostly too low. That missed our marks, but beat predicting no change between like cases. HSE06's isotropic hyperfine couplings were a median of 22% from 9 measured ones. That missed our marks, but beat predicting no change between like cases."}, {"for": ["50%: a vacancy of O, with amorphous InGaZnO₄"], "about": "Plane-wave PAW DFT, with waves that fade out about a cutoff of 510 eV and end at 561, the one k-point (¼, ¼, ¼) and 0.01 eV of Gaussian smearing. The meta-GGA r²SCAN and the screened hybrid HSE06 each relaxed all the atoms, at a fixed lattice. The learned potential PET-MAD proposed the forms. Each defect is in its lowest held charge, and a group such as OH is whole unless a note says otherwise. A layer's band edges are calculated apart, in the same functional on a k-mesh, and lined up by the potential at its inner atoms. They are the bulk material's, and lack a thin layer's confinement, though a monolayer's are those of the lone sheet. A crystal's have r²SCAN's shift from spin–orbit coupling, which nothing else has, and a glass's lie in the tails of its bands. Against 10 measured activation energies of H₂'s reaction with dangling bonds and of the H's loss, with zero-point terms, HSE06 was 0.35 eV off on average (16% of their size). That missed our marks, but beat predicting no change between like cases. The others' mean misses were: HISS 0.36 eV (17%), r²SCAN 0.39 eV (18%). At the Si and Ge of a channel, its barriers counted from H₂ in the gas were on average 0.33 eV too low (21%), and its energies to free an H atom 0.48 eV too high (18%). Some of the measured barriers count from H₂ dissolved in the oxide, which could move that first error by 0.1 eV (6%) either way. Those are all in Si, SiGe, SiC or SiO₂, and no other material's, passivant's or step's energy was checked. r²SCAN's anharmonic X–H stretches were on average 2.6% from 12 measured ones, some of them on free surfaces. That failed our check, as it did no better between like cases than predicting no change. Against 10 measured levels of dangling bonds at Si and SiC under SiO₂, HSE06 was 0.58 eV off on average (28% of the gap). That failed our check, as it did no better between like cases than predicting no change. On Si its +1/0 levels were on average 0.31 eV too low (28%), and its 0/−1 levels 0.13 eV too high (12%). On SiC those of a C adatom over a second-layer C, which may not be the measured centre, were 2.01 eV too high (62%). Against 46 measured levels of main-group defects in bulk crystals, placed in the middle of such stacks' channels, HSE06 gave a value for 43, and was 0.13 eV off on average (7% of the gap). That missed our marks, but beat predicting no change between like cases. Against 24 measured levels of transition metals placed likewise, HSE06 was 0.18 eV off on average (13% of the gap). That passed our check. Against 9 measured levels in insulators, which are less surely assigned, HSE06 gave a value for 7, and was 0.54 eV off on average (8% of the insulator's calculated gap), mostly too low. That missed our marks, but beat predicting no change between like cases. Against 36 measured valence offsets at insulators, HSE06 was 0.73 eV off on average (36% of their size), mostly too low. That missed our marks, but beat predicting no change between like cases. HSE06's isotropic hyperfine couplings were a median of 22% from 9 measured ones. That missed our marks, but beat predicting no change between like cases. For amorphous Al₂O₃ on amorphous InGaZnO₄, the HSE06 barrier for holes from amorphous InGaZnO₄ into amorphous Al₂O₃, as a mean over its interfaces, is 1.21 eV (127%) under one laboratory's measurement, and has the opposite sign, so which side's band edge is the higher is probably wrong here."}], "members": [{"member": "25%: a vacancy of O, with amorphous InGa₃Zn₂O₈", "note": "In HSE06's charge +4 the passivant has left the vacancy's neighbours, and bonds only to O83 and O259. That charge's energies and levels are those of the open vacancy with the passivant beside it. In HSE06's charge +3 the passivant has left the vacancy's neighbours, and bonds only to O83 and O259. That charge's energies and levels are those of the open vacancy with the passivant beside it. Bare: In charge +2 and +1 the atoms ended in different forms in HSE06 and r²SCAN, so part of their difference is one of structure. Bare: In HSE06's charge +2 the stack has rebonded well beyond the defect, and an atom over 5 Å away has moved by over 1 Å. Its energy and levels include that rearrangement. With the passivant: In HSE06 these atoms have left their sites in the clean stack, by up to 1.6 Å: in charge +4 and +3, Zn60; in charge +2, In40. The energies and levels of such a charge include that rearrangement. With the passivant: In HSE06's charge +4 the stack has rebonded well beyond the defect, and an atom over 5 Å away has moved by over 1 Å. Its energy and levels include that rearrangement."}, {"member": "50%: a vacancy of O, with amorphous InGaZnO₄", "note": "In HSE06's charge +4 the passivant has left the vacancy's neighbours, and bonds only to O268 and O83. The stack's own O268 lies within 1.2 Å of the vacant site, so that charge's energies and levels aren't those of an open vacancy. Bare: In r²SCAN charge +2 lies 0.78 eV lower, by its relaxation alone, once the defect has moved to a site nearby, which isn't counted here. With the passivant: In HSE06 these atoms have left their sites in the clean stack, by up to 2.3 Å: in charge +4, O268. The energies and levels of such a charge include that rearrangement."}]}, {"quantity": "the level +3/+2 with the passivant, in eV over the valence edge of the material that each member names", "methods_and_checks": ["Plane-wave PAW DFT, with waves that fade out about a cutoff of 510 eV and end at 561, the one k-point (¼, ¼, ¼) and 0.01 eV of Gaussian smearing. The meta-GGA r²SCAN and the screened hybrid HSE06 each relaxed all the atoms, at a fixed lattice. The learned potential PET-MAD proposed the forms. Each defect is in its lowest held charge, and a group such as OH is whole unless a note says otherwise. A layer's band edges are calculated apart, in the same functional on a k-mesh, and lined up by the potential at its inner atoms. They are the bulk material's, and lack a thin layer's confinement, though a monolayer's are those of the lone sheet. A crystal's have r²SCAN's shift from spin–orbit coupling, which nothing else has, and a glass's lie in the tails of its bands. Against 10 measured activation energies of H₂'s reaction with dangling bonds and of the H's loss, with zero-point terms, HSE06 was 0.35 eV off on average (16% of their size). That missed our marks, but beat predicting no change between like cases. The others' mean misses were: HISS 0.36 eV (17%), r²SCAN 0.39 eV (18%). At the Si and Ge of a channel, its barriers counted from H₂ in the gas were on average 0.33 eV too low (21%), and its energies to free an H atom 0.48 eV too high (18%). Some of the measured barriers count from H₂ dissolved in the oxide, which could move that first error by 0.1 eV (6%) either way. Those are all in Si, SiGe, SiC or SiO₂, and no other material's, passivant's or step's energy was checked. r²SCAN's anharmonic X–H stretches were on average 2.6% from 12 measured ones, some of them on free surfaces. That failed our check, as it did no better between like cases than predicting no change. Against 10 measured levels of dangling bonds at Si and SiC under SiO₂, HSE06 was 0.58 eV off on average (28% of the gap). That failed our check, as it did no better between like cases than predicting no change. On Si its +1/0 levels were on average 0.31 eV too low (28%), and its 0/−1 levels 0.13 eV too high (12%). On SiC those of a C adatom over a second-layer C, which may not be the measured centre, were 2.01 eV too high (62%). Against 46 measured levels of main-group defects in bulk crystals, placed in the middle of such stacks' channels, HSE06 gave a value for 43, and was 0.13 eV off on average (7% of the gap). That missed our marks, but beat predicting no change between like cases. Against 24 measured levels of transition metals placed likewise, HSE06 was 0.18 eV off on average (13% of the gap). That passed our check. Against 9 measured levels in insulators, which are less surely assigned, HSE06 gave a value for 7, and was 0.54 eV off on average (8% of the insulator's calculated gap), mostly too low. That missed our marks, but beat predicting no change between like cases. Against 36 measured valence offsets at insulators, HSE06 was 0.73 eV off on average (36% of their size), mostly too low. That missed our marks, but beat predicting no change between like cases. HSE06's isotropic hyperfine couplings were a median of 22% from 9 measured ones. That missed our marks, but beat predicting no change between like cases."], "members": [{"member": "25%: a vacancy of O, with amorphous InGa₃Zn₂O₈", "note": "In HSE06 these two charges are never the lowest together. In HSE06's charge +4 the passivant has left the vacancy's neighbours, and bonds only to O83 and O259. That charge's energies and levels are those of the open vacancy with the passivant beside it. In HSE06's charge +3 the passivant has left the vacancy's neighbours, and bonds only to O83 and O259. That charge's energies and levels are those of the open vacancy with the passivant beside it. Bare: In charge +2 and +1 the atoms ended in different forms in HSE06 and r²SCAN, so part of their difference is one of structure. Bare: In HSE06's charge +2 the stack has rebonded well beyond the defect, and an atom over 5 Å away has moved by over 1 Å. Its energy and levels include that rearrangement. With the passivant: In HSE06 these atoms have left their sites in the clean stack, by up to 1.6 Å: in charge +4 and +3, Zn60; in charge +2, In40. The energies and levels of such a charge include that rearrangement. With the passivant: In HSE06's charge +4 the stack has rebonded well beyond the defect, and an atom over 5 Å away has moved by over 1 Å. Its energy and levels include that rearrangement.", "HSE06": 1.02, "HISS": 0.96, "TASK": 0.84}, {"member": "75%: a vacancy of O, with amorphous In₃GaZn₂O₈", "note": "In HSE06's charge +4 the passivant has left the vacancy's neighbours, and bonds only to O138 and O268. That charge's energies and levels are those of the open vacancy with the passivant beside it. In HSE06's charge +3 the passivant has left the vacancy's neighbours, and bonds only to O138 and O268. That charge's energies and levels are those of the open vacancy with the passivant beside it. In HSE06's charge +2 the passivant has left the vacancy's neighbours, and bonds only to O138 and O268. That charge's energies and levels are those of the open vacancy with the passivant beside it. Bare: In HSE06's charge +2 every held start rebonded, so that the defect left the site at which it was made, or spread into the glass. A level to a charge that stayed includes that rearrangement, which needn't be undone when the carrier returns. With the passivant: In HSE06 these atoms have left their sites in the clean stack, by up to 2.0 Å: in charge +4, +3 and +2, In3. The energies and levels of such a charge include that rearrangement.", "HSE06": 1.63, "HISS": 2.15, "TASK": 0.93}]}]}